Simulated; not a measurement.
{"formula": "LiFeV(P2O7)2", "space_group": "P1", "property": "refractive index and optical absorption", "method": {"name": "r²SCAN+U by independent particles, moved to HSE06's gap, without excitons, local fields, phonons or spin–orbit coupling", "program": "dft", "known_error": "We have no test on magnets, and in our tests on 54 other crystals with direct gaps over 1.2 eV, it missed the refractive index measured below the gap by 3% on average."}, "notes": ["The onsets share the error of HSE06's gap. In our tests on 44 magnetic insulators of 3d metals, HSE06 missed the measured gap, mostly an edge of absorption, by 0.7 eV on average, and was usually too wide.", "Coordinates of k are in the reciprocal axes of the conventional cell.", "The remaining notes are on the crystal's structure and ground state.", "In our tests on oxides, the gap in r²SCAN with a U missed measured ones by 0.5 eV on average, and was about as often too wide as too narrow.", "r²SCAN+U can choose the wrong magnetic order, or give one to a crystal that really has none."], "caution": "Some of these results are doubtful; see the notes after them.", "structure": {"cell": {"a": 4.823, "b": 6.932, "c": 8.025, "alpha": 90.17, "beta": 90.77, "gamma": 107.61}, "sites": [["Li", "1a", -0.0001, -0.0012, 0.0005], ["Fe", "1a", 0.049, 0.0563, 0.3695], ["V", "1a", 0.622, 0.6001, 0.8591], ["P", "1a", 0.0682, 0.4218, 0.083], ["P", "1a", 0.2332, 0.847, 0.6817], ["P", "1a", 0.4392, 0.811, 0.1863], ["P", "1a", 0.6234, 0.2375, 0.5898], ["O", "1a", 0.1138, 0.836, 0.5081], ["O", "1a", 0.229, 0.935, 0.176], ["O", "1a", 0.2521, 0.5789, 0.2168], ["O", "1a", 0.2599, 0.413, 0.9341], ["O", "1a", 0.4239, 0.7068, 0.7039], ["O", "1a", 0.4342, 0.2384, 0.439], ["O", "1a", 0.4384, 0.0704, 0.7213], ["O", "1a", 0.587, 0.8115, 0.0169], ["O", "1a", 0.6572, 0.8662, 0.326], ["O", "1a", 0.701, 0.4322, 0.6928], ["O", "1a", 0.8131, 0.4952, 0.0275], ["O", "1a", 0.8957, 0.1831, 0.5516], ["O", "1a", 0.9686, 0.2189, 0.1669], ["O", "1a", 1.0032, 0.8109, 0.8172]], "relaxed_in": "r²SCAN+U (U = 2.5 eV on Fe and 1 eV on V)", "starting_structure": "a calculated one from the Materials Project"}, "values": {"refractive_index_at_long_wavelengths": 1.74, "electronic_permittivity": 3.04, "refractive_index_at_589_nm": 1.79, "refractive_index_at_589_nm_by_polarisation": {"at 50° from b": 1.73, "at 28° from c": 1.8, "at 34° from a": 1.84}, "birefringence_at_long_wavelengths": 0.097, "birefringence_at_589_nm": 0.115, "abbe_number": 20, "onset_of_direct_absorption_at_1_per_μm_eV": 3.29, "onset_above_band_gap_eV": 0.27, "onset_of_direct_absorption_at_10_per_μm_eV": 3.89, "direct_absorption_at_589_nm_per_μm": 0, "efficiency_of_an_ideal_solar_cell_0.5_μm_thick_by_direct_absorption_percent": 2.1}, "ground_state": {"method": "r²SCAN+U", "program": "dft", "energy_above_hull_meV_per_atom": 8, "magnetic_order": "ferromagnetic", "kind_of_order_is_decided_in_this_method": false}, "notes_on_the_results": {"notes": ["Every transition is moved up by 1.65 eV, which makes the least direct gap 3.04 eV, as in HSE06. The band gap in HSE06 is 3.01 eV, and without phonons nothing is absorbed between the two.", "The transition across r²SCAN+U's least direct gap, at the zone-boundary point k = (0, 0, 0.5), is forbidden or nearly so: its Kane energy 2|p|²/m is under 0.01 eV. The first transition at that point whose mean Kane energy is 1 eV or more lies 2.46 eV higher.", "Some polarisation reaches 1 per μm at 3.06 eV, but from 3.41 to 3.59 eV none does, and only at 3.89 eV do they all. The first polarisation lies at 15° from a and the last at 52° from b, 80° apart. In between, the strongest absorption falls back to 0.00 per μm, at 3.54 eV.", "Up to 10 eV, the mean ε₂, smoothed by 0.1 eV, has peaks of 2.0 at 5.3 eV, 1.5 at 6.3 eV and 1.5 at 7.3 eV.", "Sunlight (AM1.5G) offers 1.8 mA/cm² above the band gap of 3.01 eV, of which a film 500 nm thick on a mirror, with no reflection at its front, absorbs 0.8. With only the radiative loss of a perfect absorber with that gap, a film's efficiency would be 2.1%. That is as uncertain as the absorption near the edge.", "The shift exceeds the gap that it corrects, so the strength of the absorption near the edge is uncertain. Where that absorption is strong, the index is uncertain too, even at long wavelengths. In a magnet one shift for all transitions is crude, and those within an ion's own shell, which colour many such crystals, are missing.", "A weaker band lies below the main absorption, and the onset at 1 per μm may be either's.", "The remaining notes are on the crystal's structure and ground state.", "The magnetic order is undecided, since the lowest states are too close to rank with confidence.", "The gap depends on the order: in r²SCAN+U and on the same k-points, another state, with opposed spins and no net moment, has a gap that is 0.18 eV wider."]}, "run_times": {"this_property": ["HSE06 single point with band energies (21 atoms, 32 k-points, bands at 5 k-points, spin-polarised): 81 s on 16 vCPUs (AMD EPYC).", "r²SCAN+U single point with independent-particle optics (21 atoms, 160 k-points, 139 bands, k·p interpolation between the k-points, spin-polarised): 2.1 min on 16 vCPUs (Intel Xeon).", "r²SCAN+U single point with independent-particle optics (21 atoms, 160 k-points, 1 k-point for the optics, 37 empty bands, spin-polarised): 2.3 min on 16 vCPUs (Intel Xeon).", "Together these used 91 vCPU-minutes."]}}